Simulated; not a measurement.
{"formula": "ScHfPdCu", "space_group": "F-43m", "property": "Bader charges", "method": {"name": "r²SCAN, with Bader's analysis of the density", "program": "our DFT code", "known_error": "In our tests on over 100 crystals, our DFT code's and VASP's mean charges of an element differed by 0.01 e in the median, and by about 0.3 e at most, in perchlorates, where our DFT code's match a calculation with all the electrons."}, "notes": ["A Bader charge is not an oxidation state: in a salt it's usually smaller, and in an alloy it also counts how the atoms share the space.", "Our own script averages the atoms' charges, and gives any maximum of the density on a bond between two like atoms of a non-metal or metalloid to those atoms.", "Electrons between the atoms, as in an electride, count as an atom's unless the density has a maximum there.", "The values leave out spin–orbit coupling."], "values": {"mean_charges_e": {"Sc": 1.57, "Hf": 1.48, "Pd": -1.88, "Cu": -1.17}, "mean_basin_volumes_Å3": {"Sc": 10.8, "Hf": 15.3, "Pd": 24.6, "Cu": 19.2}}, "structure": {"cell": {"a": 6.54}, "sites": [["Sc", "4a", 0, 0, 0], ["Hf", "4b", 0.5, 0.5, 0.5], ["Pd", "4c", 0.25, 0.25, 0.25], ["Cu", "4d", 0.75, 0.75, 0.75]], "relaxed_in": "r²SCAN", "starting_structure": "a calculated one from the Open Quantum Materials Database"}, "ground_state": {"method": "r²SCAN", "program": "our DFT code", "energy_above_hull_meV_per_atom": 92, "magnetic_order": "none"}, "run_times": {"this_property": ["Our DFT code, r²SCAN single point with Bader charges (4 atoms, 15×15×15 k-mesh): 17 s on 4 vCPUs (AMD EPYC)."]}}